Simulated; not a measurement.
{"formula": "Cs3AcNp2Te6", "space_group": "C2/m", "property": "effective masses", "method": {"name": "r²SCAN+rVV10 without spin–orbit coupling or phonons, as the bare bands' conductivity masses, averaged over each edge's carriers at 300 K", "program": "The DFT code and BoltzTraP2 26.3.1", "known_error": "We have no test on magnets or on f bands, whose masses depend strongly on the functional."}, "notes": ["A carrier's mass is the harmonic mean over directions.", "The distance to the next band is the least at one k-point, among the states within 0.1 eV of the edge.", "A density-of-states mass is that of one band with both spins which would hold as many carriers.", "The moments are held in their order, which a real crystal may have lost at 300 K. Another order, even of nearly the same energy, can halve or double a heavy mass.", "In reality an actinide's 5f bands are much changed by spin–orbit coupling and by correlation, which are left out, so the figures for any edge that is made of them are only a rough guide.", "Coordinates of k are in the reciprocal axes of the conventional cell.", "The remaining notes are on the crystal's structure and ground state.", "A partly filled 5f shell has several states in r²SCAN, and a calculation can end in one that is up to 0.1 eV per atom above the lowest, with another gap and another ranking of the magnetic orders.", "The ground state's moments on neptunium are the spins alone, without the orbital moments that spin–orbit coupling brings. The real moments on neptunium, and their order, may be quite different, or they may vanish.", "Spin–orbit coupling, which is left out, splits the 5f bands of neptunium, and may change the band gap markedly.", "With moments on an open 5f shell, the gap in r²SCAN+rVV10 was typically one to two thirds of HSE06's in our tests, both without spin–orbit coupling, which may narrow them.", "r²SCAN+rVV10 can choose the wrong magnetic order, or give one to a crystal that really has none."], "caution": "The crystal's structure or ground state is in some doubt; see the notes after the results.", "structure": {"cell": {"a": 8.148, "b": 14.143, "c": 9.285, "beta": 107.18}, "sites": [["Cs", "2a", 0, 0, 0], ["Cs", "4g", 0, 0.3374, 0], ["Ac", "2d", 0, 0.5, 0.5], ["Np", "4h", 0, 0.1673, 0.5], ["Te", "4i", 0.2193, 0, 0.6968], ["Te", "8j", 0.2394, 0.3274, 0.6992]], "relaxed_in": "r²SCAN+rVV10", "starting_structure": "a calculated one from the Alexandria database"}, "values": {"electron_mass_mₑ": 0.5, "electron_masses_by_direction_mₑ": {"along b": 0.36, "normal to the bc plane": 0.53, "along c": 0.72}, "electron_density_of_states_mass_mₑ": 0.76, "effective_density_of_conduction_states_at_300_K_per_cm3": 1.6e+19, "conduction_bottom_at": "zone-boundary point k = (0, 1, 0)", "distance_to_the_next_conduction_band_of_its_spin_eV": 0.16, "distance_to_the_conduction_bottom_of_the_other_spin_eV": 0.26, "hole_mass_mₑ": 0.93, "hole_masses_by_direction_mₑ": {"at 13° from a": 0.42, "at 13° from the normal to the ab plane": 2.3, "along b": 2.4}, "hole_density_of_states_mass_mₑ": 0.71, "effective_density_of_valence_states_at_300_K_per_cm3": 1.5e+19, "valence_top_at": "Γ", "distance_to_the_next_valence_band_of_its_spin_eV": 0.08, "distance_to_the_valence_top_of_the_other_spin_eV": 0.92}, "ground_state": {"method": "r²SCAN+rVV10", "program": "dft", "energy_above_hull_meV_per_atom": 6, "magnetic_order": "ferromagnetic", "kind_of_order_is_decided_in_this_method": false}, "notes_on_the_results": {"notes": ["The remaining notes are on the crystal's structure and ground state.", "The magnetic order is undecided, since the states that were compared may fill their orbitals differently."]}, "run_times": {"this_property": ["r²SCAN+rVV10 single point with band energies, 3 runs (12 atoms, 96 k-points, bands at 33 k-points, spin-polarised): 96 s to 19 min each on 16 vCPUs (Intel Xeon), summing to 23 min.", "r²SCAN+rVV10 single point with band energies, 5 runs (12 atoms, 96 k-points, spin-polarised): from 8.2 min to 14 min (both of those: bands at 320 k-points) on 32 vCPUs (Intel Xeon), summing to 53 min.", "BoltzTraP2, band interpolation and Boltzmann transport (12 atoms, 11 bands, 748 irreducible k-points): 28 s on 4 vCPUs (AMD EPYC).", "Together these used 34 vCPU-hours."]}}